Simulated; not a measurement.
{"formula": "K3NpSe4", "space_group": "P2/c", "property": "Bader charges", "method": {"name": "r²SCAN+rVV10, with Bader's analysis of the density", "program": "our DFT code", "known_error": "In our tests on over 100 crystals, our DFT code's and VASP's mean charges of an element differed by 0.01 e in the median, and by about 0.3 e at most, in perchlorates, where our DFT code's match a calculation with all the electrons."}, "notes": ["Sites are numbered by element in the order of the structure's list, and are given only where an element's atoms differ by 0.05 e or more.", "A Bader charge is not an oxidation state: in a salt it's usually smaller, and in an alloy it also counts how the atoms share the space.", "Our own script averages the atoms' charges, and gives any maximum of the density on a bond between two like atoms of a non-metal or metalloid to those atoms.", "The values leave out spin–orbit coupling.", "The remaining notes are on the crystal's structure and ground state.", "A partly filled 5f shell has several states in r²SCAN, and a calculation can end in one that is up to 0.1 eV per atom above the lowest, with another gap and another ranking of the magnetic orders.", "The ground state's moments on neptunium are the spins alone, without the orbital moments that spin–orbit coupling brings. The real moments on neptunium, and their order, may be quite different, or they may vanish.", "r²SCAN puts the filled 5f levels of neptunium too high and the empty ones too low, so the real gap may be much wider than r²SCAN's.", "r²SCAN+rVV10 can choose the wrong magnetic order, or give one to a crystal that really has none."], "values": {"mean_charges_e": {"K": 0.8, "Np": 1.87, "Se": -1.07}, "charges_of_unlike_sites_e": {"Se1": -1.11, "Se2": -1.03}, "mean_basin_volumes_Å3": {"K": 22.1, "Np": 20.0, "Se": 41.2}}, "structure": {"cell": {"a": 7.999, "b": 9.023, "c": 7.398, "beta": 109.75}, "sites": [["K", "2e", 0, 0.1157, 0.25], ["K", "2e", 0, 0.6125, 0.25], ["K", "2f", 0.5, 0.3851, 0.25], ["Np", "2f", 0.5, 0.8783, 0.25], ["Se", "4g", 0.2769, 0.3302, 0.5392], ["Se", "4g", 0.3033, 0.103, 0.9993]], "relaxed_in": "r²SCAN+rVV10", "starting_structure": "a calculated one from the Alexandria database"}, "ground_state": {"method": "r²SCAN+rVV10", "program": "our DFT code", "energy_above_hull_meV_per_atom": 55, "magnetic_order": "antiferromagnetic"}, "run_times": {"this_property": ["Our DFT code, r²SCAN+rVV10 single point with Bader charges (32 atoms, 45 k-points, spin-polarised): 3.1 min on 16 vCPUs (Intel Xeon)."]}}